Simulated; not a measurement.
{"formula": "EuAu5Ga", "space_group": "I-4m2", "property": "electric field gradients and quadrupole couplings", "method": {"name": "r²SCAN", "program": "dft", "known_error": "These runs use the DFT code's usual PAW data, as the ground state did."}, "notes": ["The gradients are for atoms at rest. Vzz is the tensor's principal value of largest size. A coupling is the size of eQVzz/h, for the isotope's tabulated quadrupole moment Q (Stone, IAEA, INDC(NDS)-0833, 2021). A site's number counts its element's sites in the structure's order.", "Spin–orbit coupling is left out, which can move the gradients at and beside Eu and Au. In our tests it moved some heavy elements' by next to nothing, and Bi's in Bi₂Se₃ by over half.", "We haven't compared a gradient at Eu with measurement, so the known error doesn't cover it.", "The gradients are those of the magnetic state, whose order, uneven filling of the orbitals or slight distortion can give a site a gradient or an asymmetry that the structure's symmetry forbids. Where it makes a site's atoms differ, the largest is given. An NQR line leaves out the hyperfine field of that order, which would split it.", "The remaining notes are on the crystal's structure and ground state.", "r²SCAN puts Eu's filled 4f levels too high, which narrows the gap of a compound of divalent Eu or closes it, and its volume can be 5% too small.", "r²SCAN can choose the wrong magnetic order in a metal."], "caution": "Some of these results are doubtful; see the notes after them.", "structure": {"cell": {"a": 7.176, "c": 5.302}, "sites": [["Eu", "2a", 0, 0, 0], ["Au", "2c", 0, 0.5, 0.25], ["Au", "8g", 0.3051, 0.3051, 0], ["Ga", "2d", 0, 0.5, 0.75]], "relaxed_in": "r²SCAN", "starting_structure": "a calculated one, made by putting other elements into a structure from the Materials Project or the Crystallography Open Database and relaxing it with the learned potential PET-OMat"}, "values": {"sites": {"Eu": {"Vzz_1e21_V_per_m2": -3.03, "asymmetry": 0.0, "isotope": "151Eu", "quadrupole_coupling_size_MHz": 66.1, "highest_NQR_line_MHz": 19.8}, "Au1": {"Vzz_1e21_V_per_m2": 5.2, "asymmetry": 0.0, "Vzz_axis": "along c (towards a neighbouring Ga)", "isotope": "197Au", "quadrupole_coupling_size_MHz": 68.7, "highest_NQR_line_MHz": 34.4}, "Au2": {"Vzz_1e21_V_per_m2": 10.8, "asymmetry": 0.95, "Vzz_axis": "at right angles to c (towards a neighbouring Eu)", "isotope": "197Au", "quadrupole_coupling_size_MHz": 142, "highest_NQR_line_MHz": 81.1}, "Ga": {"Vzz_1e21_V_per_m2": -3.82, "asymmetry": 0.0, "isotope": "69Ga", "quadrupole_coupling_size_MHz": 15.8, "highest_NQR_line_MHz": 7.9}}}, "ground_state": {"method": "r²SCAN", "program": "dft", "energy_above_hull_meV_per_atom": 5, "magnetic_order": "ferromagnetic", "kind_of_order_is_decided_in_this_method": false}, "notes_on_the_results": {"notes": ["By Löwdin's projections in the DFT code, Au1's d orbitals hold 9.69 electrons, and dxy + dx²−y² − (dxz + dyz)/2 − dz² is +0.08, with z along the axis of Vzz; Au2's d orbitals hold 9.69 electrons, and dxy + dx²−y² − (dxz + dyz)/2 − dz² is −0.01, with z along the axis of Vzz. These counts move charge from anions to cations, so they compare only between sites with like neighbours, and to about 0.03 electron. A positive imbalance makes Vzz more positive, but uneven p orbitals, which aren't counted, often outweigh it.", "The gradient at Au1 and Au2 is less sure than the known error says. Those of linear gold(I) were 11 to 38% too small, and those of square-planar gold(III) up to 1.9 mm/s off, most of all where the measured one is near zero.", "At Eu and Ga, a coarser mesh of k-points may change the gradient by up to a quarter, or by 0.04 × 10²¹ V/m² where it is small.", "Where the asymmetry is near 1, Vzz's sign and axis say little.", "The remaining notes are on the crystal's structure and ground state.", "The magnetic order is undecided, since the lowest states are too close to rank with confidence.", "Spin–orbit coupling takes the ground state's density of states at the Fermi level from 0.41 to 0.62 per eV per atom. So large a change may come from a sharp peak, and is then unreliable."]}, "run_times": {"this_property": ["r²SCAN single point with electric field gradients (7 atoms, 2,916 k-points, spin-polarised): 42 s on 16 vCPUs (AMD EPYC).", "r²SCAN single point with electric field gradients on a coarser k-mesh as a check (7 atoms, 1,372 k-points, spin-polarised): 7.0 min on 4 vCPUs (Intel Xeon).", "r²SCAN single point (7 atoms, 768 k-points, spin-polarised): 75 s on 4 vCPUs (AMD EPYC).", "Together these used 44 vCPU-minutes."]}}